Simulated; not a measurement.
{"formula": "ThSi2", "space_group": "P6/mmm", "property": "relaxed structure and ground state", "method": {"name": "r²SCAN-L", "program": "VASP 6.6.1", "in_general": "The crystal is relaxed with density functional theory in VASP, a plane-wave PAW code, using r²SCAN-L, a meta-GGA functional that takes the density's Laplacian in place of the orbitals' kinetic energy, with spin. DFT starts from a learned potential's guess (PET-MAD or PET-OMat) where that lies near the starting structure, and from the starting structure too where the guess goes far. A few collinear magnetic orders are tried wherever a moment survives, and the relaxation keeps the starting symmetry unless such an order lowers it. All this is at 0 K, for perfectly ordered crystals, without zero-point energy, spin–orbit coupling, a Hubbard U or long-range dispersion forces. VASP gives the energies, forces and stresses, and our own optimiser moves the atoms and the cell, with the stress corrected for the finite cutoff. With moments it converges badly in VASP at these settings. In our tests on 16 small magnets a tenth of its runs failed, and only four crystals had a result after four or more hours on 16 CPUs. Four elements that it doesn't take here converged in it to energies that seem too low by over 0.1 eV per atom, and a compound could do the same.", "caveats": ["In our tests this functional took one or more elements, which it isn't run on, to energies that seem too low by over 0.1 eV per atom. A compound could do the same.", "Real samples usually lack some of their Si. This is the ideal structure, with none missing."]}, "notes": ["Thorium has no stable isotope, so this crystal is radioactive."], "values": {"volume_Å3_per_atom": 20.43, "density_g_per_cm3": 7.81, "formation_energy_eV_per_atom": -0.576, "band_gap_eV": 0.0, "magnetic_order": "none"}, "structure": {"cell": {"a": 4.119, "c": 4.172}, "sites": [["Th", "1a", 0, 0, 0], ["Si", "2d", "1/3", "2/3", 0.5]], "relaxed_in": "r²SCAN-L", "starting_structure": "a measured one from the Crystallography Open Database", "before_relaxation": {"space_group": "P6/mmm", "cell": {"a": 4.136, "c": 4.126}, "sites": [["Th", "1a", 0, 0, 0], ["Si", "2d", "1/3", "2/3", 0.5]]}}, "measured": ["Measured at an unlisted temperature: a = 4.136 Å and c = 4.126 Å (Brown, Acta Crystallographica 14, 860, 1961; COD 2310354). The relaxed volume is 0.3% larger."], "notes_on_the_results": {"notes": ["Relaxed ThSi₂: space group P6/mmm, 3 atoms in the primitive cell, 20.43 Å³ per atom, 7.81 g/cm³", "Neighbours: Th has 12 Si at 3.16 Å. Si has 3 Si at 2.38 Å and 6 Th at 3.16 Å.", "Formation energy: −0.576 eV per atom, from fcc Th (space group Fm-3m) and Si (space group Fd-3m).", "Magnetism: no moments. No lower state came from starting with parallel spins.", "Band gap (r²SCAN-L): none, so it is a metal. The density of states at the Fermi level, averaged over about 0.1 eV, is 0.46 per eV per atom."]}, "run_times": {"this_calculation": ["VASP, r²SCAN-L single point, 3 runs (3 atoms, light settings): from 60 s (5×5×5 k-mesh, spin-polarised) to 76 s (8×8×8 k-mesh, spin-polarised) on 4 vCPUs (AMD EPYC), summing to 3.3 min.", "The learned potential PET-OMat, finite-difference Hessian to precondition DFT's relaxation, 2 runs (3 atoms): 7 to 8 s each on 4 vCPUs (Intel Xeon).", "VASP, r²SCAN-L relaxation (3 atoms, 392 k-points, 5 steps): 6.3 min on 4 vCPUs (Intel Xeon).", "VASP, r²SCAN-L relaxation (3 atoms, 13×13×13 k-mesh, 4 steps): 14 min on 16 vCPUs (AMD EPYC).", "VASP, r²SCAN-L single point with band energies (3 atoms, 10×10×10 k-mesh, bands at 171 k-points): 4.7 min on 4 vCPUs (AMD EPYC).", "Together these used 4.8 vCPU-hours."]}}